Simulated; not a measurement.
{"formula": "C18H14O2", "space_group": "P-1", "property": "refractive index and optical absorption", "method": {"name": "r²SCAN+rVV10 by independent particles, moved to HSE06's gap, without excitons, local fields, phonons or spin–orbit coupling", "program": "dft", "known_error": "In our tests on three crystals of molecules or rare-gas atoms the refractive index was 6 to 9% too high, partly because their relaxed cells are denser than the measured ones."}, "notes": ["Local fields, which are strong in a molecule or a molecular ion, would lower the index most along its bonds, and can halve the birefringence, though they hardly changed a carbonate's.", "The onsets rest on HSE06's gap, which is too narrow in such crystals, and leave out excitons, which lower a real edge and so take back much of that error, or reverse it. In our two tests, that gap lay 0.3 and 0.4 eV above the measured edge of absorption.", "Coordinates of k are in the reciprocal axes of the conventional cell.", "The remaining notes are on the crystal's structure and ground state.", "In a crystal of molecules, the gap in r²SCAN+rVV10 was typically 35 to 45% narrower than by G₀W₀ in our tests."], "values": {"refractive_index_at_long_wavelengths": 1.92, "electronic_permittivity": 3.69, "refractive_index_at_589_nm": 2.03, "refractive_index_at_589_nm_by_polarisation": {"at 49° from a": 1.67, "at 32° from b": 2.08, "at 39° from c": 2.29}, "birefringence_at_long_wavelengths": 0.499, "birefringence_at_589_nm": 0.625, "abbe_number": 9.4, "onset_of_direct_absorption_at_1_per_μm_eV": 2.87, "onset_above_band_gap_eV": 0.09, "onset_of_direct_absorption_at_10_per_μm_eV": 3.47, "direct_absorption_at_589_nm_per_μm": 0, "efficiency_of_an_ideal_solar_cell_0.5_μm_thick_by_direct_absorption_percent": 5.9}, "structure": {"cell": {"a": 7.596, "b": 8.447, "c": 11.092, "alpha": 79.96, "beta": 71.53, "gamma": 64.39}, "sites": [["C", "2i", 0.0092, 0.214, 0.4256], ["C", "2i", 0.0559, 0.6374, 0.6538], ["C", "2i", 0.0477, 0.4702, 0.3123], ["C", "2i", 0.1712, 0.1763, 0.4734], ["C", "2i", 0.2149, 0.4353, 0.3574], ["C", "2i", 0.2256, 0.2653, 0.9466], ["C", "2i", 0.2468, 0.0866, 0.9257], ["C", "2i", 0.2569, 0.9564, 0.0269], ["C", "2i", 0.2577, 0.045, 0.8079], ["C", "2i", 0.2615, 0.9838, 0.148], ["C", "2i", 0.2716, 0.289, 0.4436], ["C", "2i", 0.2717, 0.7884, 0.0051], ["C", "2i", 0.2713, 0.88, 0.7869], ["C", "2i", 0.2835, 0.8526, 0.2412], ["C", "2i", 0.2771, 0.7539, 0.8835], ["C", "2i", 0.2832, 0.6589, 0.1051], ["C", "2i", 0.29, 0.689, 0.2215], ["C", "2i", 0.3226, 0.5504, 0.3244], ["H", "2i", -0.0028, 0.5875, 0.2527], ["H", "2i", 0.071, 0.8717, 0.5482], ["H", "2i", 0.0787, 0.3363, 0.0128], ["H", "2i", 0.1891, 0.6043, 0.6854], ["H", "2i", 0.2217, 0.0627, 0.5364], ["H", "2i", 0.2385, 0.3422, 0.8568], ["H", "2i", 0.2526, 0.1091, 0.1666], ["H", "2i", 0.259, 0.1409, 0.7289], ["H", "2i", 0.2792, 0.8525, 0.6931], ["H", "2i", 0.2979, 0.8719, 0.3311], ["H", "2i", 0.2884, 0.626, 0.8683], ["H", "2i", 0.2954, 0.5319, 0.0869], ["H", "2i", 0.343, 0.2575, 0.9872], ["H", "2i", 0.4551, 0.3581, 0.4769], ["O", "2i", 0.417, 0.2555, 0.4993], ["O", "2i", 0.445, 0.5353, 0.3828]], "relaxed_in": "r²SCAN+rVV10", "starting_structure": "a measured one from the Crystallography Open Database"}, "ground_state": {"method": "r²SCAN+rVV10", "program": "dft", "energy_above_hull_meV_per_atom": 164, "magnetic_order": "none"}, "notes_on_the_results": {"notes": ["Every transition is moved up by 0.63 eV, which makes the least direct gap 2.85 eV, as in HSE06. The band gap in HSE06 is 2.79 eV, and without phonons nothing is absorbed between the two.", "The transition across r²SCAN+rVV10's least direct gap, at a point near k = (0.4, 0.07, 0.24), is weak: its Kane energy 2|p|²/m is 0.07 eV, as a mean over polarisations. The first transition at that point whose mean Kane energy is 1 eV or more lies 0.88 eV higher.", "Some polarisation reaches 1 per μm at 2.85 eV, and at 3.92 eV all of them do, a spread of 1.08 eV. The first polarisation lies at 15° from c and the last at 39° from a, 85° apart.", "Up to 10 eV, the mean ε₂, smoothed by 0.1 eV, has 6 peaks, of which the lowest in energy and the most prominent are 3.0 at 3.8 eV, 5.4 at 4.8 eV, 3.1 at 5.6 eV and 2.1 at 6.6 eV.", "Sunlight (AM1.5G) offers 3.2 mA/cm² above the band gap of 2.79 eV, of which a film 500 nm thick on a mirror, with no reflection at its front, absorbs 2.6 by direct transitions. With only the radiative loss of a perfect absorber with that gap, a film's efficiency would be 5.9%.", "The remaining notes are on the crystal's structure and ground state.", "Its volume ends 7% smaller than in the measured structure from which it began. The calculation leaves out thermal and zero-point expansion."]}, "run_times": {"this_property": ["HSE06 single point with band energies (68 atoms, 18 k-points, bands at 8 k-points): 55 s on 32 vCPUs (Intel Xeon).", "r²SCAN+rVV10 single point with independent-particle optics (68 atoms, 32 k-points, 16-point k-mesh for the optics, 252 bands, k·p interpolation between the k-points): 69 s on 16 vCPUs (Intel Xeon).", "r²SCAN+rVV10 single point with independent-particle optics (68 atoms, 32 k-points, 1 k-point for the optics, 86 empty bands): 52 s on 16 vCPUs (Intel Xeon).", "Together these used 62 vCPU-minutes."]}}